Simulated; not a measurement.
{"formula": "Li4(BH4)(NH2)3", "space_group": "I2_13", "property": "lattice thermal conductivity", "of": {"temperature_K": 600}, "method": {"name": "the phonons' Boltzmann equation with three-phonon, four-phonon and isotope scattering, and wave-like tunnelling between branches, on forces from r²SCAN", "program": "The DFT code, phono3py 4.13 and FourPhonon 1.3, with our own scripts for the force constants", "known_error": "In our tests near 300 K, some in PBEsol, crystals that were too anharmonic for this method or had imaginary modes came out at 0.3 to 4 times the measured value."}, "notes": ["An element's sites are numbered in the order in which the structure lists them.", "Wavevectors q are in the reciprocal axes of the conventional cell.", "The remaining notes are on the crystal's structure and ground state.", "The gap in r²SCAN is typically 20 to 30% too narrow, by our tests."], "caution": "Some of these results are doubtful; see the notes after them.", "values": {"conductivity_W_per_m_K": null}, "structure": {"cell": {"a": 10.472}, "sites": [["Li", "8a", 0.267, 0.267, 0.267], ["Li", "12b", 0.7304, 0, 0.25], ["Li", "12b", 0.9676, 0, 0.25], ["B", "8a", 0.1385, 0.1385, 0.1385], ["N", "24c", 0.1104, 0.3675, 0.8475], ["H", "8a", 0.0713, 0.0713, 0.0713], ["H", "24c", 0.0547, 0.4468, 0.8568], ["H", "24c", 0.0721, 0.3346, 0.3689], ["H", "24c", 0.1056, 0.1324, 0.2501]], "relaxed_in": "r²SCAN", "starting_structure": "a measured one from the Crystallography Open Database"}, "ground_state": {"method": "r²SCAN", "program": "dft", "energy_above_hull_meV_per_atom": 5, "magnetic_order": "none"}, "notes_on_the_results": {"notes": ["The conductivity isn't settled, since in displacements as large as thermal motion's at 600 K the cubic forces are 30.6% of the harmonic ones, and we trust force constants of the lattice at rest only up to 30%. The fitted force constants give no imaginary phonon.", "Its phonons' widths are on average 90.9% of their frequencies, counting none as over 100%, where we trust this perturbation theory only up to 8%. Without four-phonon scattering, whose calculated rates are unsure once they are so high, the mean width would be 9.5%. The mesh of phonons is too coarse for it. The solution itself came to 2.79 W/(m K), as a mean over directions. That and the figures below may be far off, and count as no values. In our tests, crystals that were too anharmonic mostly came out at 0.4 to 0.9 times their measured conductivities, but CuI at 4 times. The force constants were fitted to the forces in 24 randomly displaced supercells, with Born charges found by perturbation theory with r²SCAN.", "The heat capacity is 3.61 MJ/(m³ K). In displacements as large as classical thermal motion's, the cubic forces are 31% of the harmonic ones. The strongest bonds set that figure, which says little of a loosely held atom. Over all the modes, most of which carry little heat, the phonons' widths are on average 90.9% of their frequencies, and would be 9.5% without four-phonon scattering. Four-phonon collisions make 76% of the scattering of those that carry the heat.", "Half of the heat is carried by phonons below 52 cm⁻¹, and nine tenths below 83, in a spectrum that reaches 3493 and whose widest gap runs from 2448 to 3415. Half is carried by free paths of over 1.1 nm, in modes that hold 0.29% of the heat capacity. Half is carried by phonons that are faster than 3.2 km/s, and half by those that live longer than 0.23 ps. These medians follow whichever modes still carry the heat, so more scattering can raise them.", "By frequency, 18% of the heat is carried below 40 cm⁻¹, and from there, in steps of 20 cm⁻¹, the shares are 55, 16, 5 and 2%, with 4% above 120. By branch, counted from the lowest at each wavevector, the first 6 carry 21, 41, 28, 2, 1 and 1%, and the other 210 together 6%.", "These are the 8 modes with the largest shares of the heat on this mesh of 125 wavevectors, each with its number of equivalent wavevectors, its frequency, speed and lifetime, and their joint share: branch 3 at q = (1/5, 1/5, 0), ×12, 56 cm⁻¹, 5.8 km/s, 0.23 ps, 23.5%; branch 2 at q = (2/5, 1/5, 1/5), ×24, 52 cm⁻¹, 3.1 km/s, 0.37 ps, 15.3%; branch 2 at q = (1/5, 1/5, 0), ×12, 34 cm⁻¹, 3.8 km/s, 0.31 ps, 13.2%; branch 1 at q = (2/5, 1/5, 1/5), ×24, 48 cm⁻¹, 3.0 km/s, 0.14 ps, 5.4%; branch 1 at q = (2/5, 0, 0), ×6, 47 cm⁻¹, 3.5 km/s, 0.35 ps, 5.4%; branch 1 at q = (1/5, 1/5, 0), ×12, 26 cm⁻¹, 2.8 km/s, 0.21 ps, 4.9%; branch 2 at q = (2/5, 0, 0), ×6, 48 cm⁻¹, 3.5 km/s, 0.30 ps, 4.6%; branch 2 at q = (3/5, 1/5, 0), ×12, 72 cm⁻¹, 2.9 km/s, 0.23 ps, 3.8%. The modes nearest Γ also stand for the longer waves that the mesh misses, so their shares, and those of the lowest frequencies, depend on the mesh. The four-phonon rates are sampled at random, so the lifetime and share of a mode that is scattered mostly that way can be far off.", "It would be 12% higher without four-phonon scattering, the same with one isotope of each element, and the same by relaxation times. Tunnelling between modes gives 99% of it, or 2.7 W/(m K), which is left out of the shares of the heat above. In grains of 100 nm, whose walls scatter every phonon, it is 2.79 W/(m K), or 100% as much. That includes 2.7 W/(m K) of tunnelling, which was calculated again with the walls' scattering added to the modes' widths. Of the heat in those grains, tunnelling aside, half is carried below 52 cm⁻¹ and nine tenths below 83, and the lowest three branches carry 90%. Tunnelling isn't calculated again for the mean values without four-phonon scattering and with one isotope of each element, but is held at 2.7 W/(m K).", "By the fitted force constants, the lowest optical mode at Γ is 101 cm⁻¹, with 43% of its kinetic energy on N, 37% on Li (21% on Li3 and 15% on Li2) and 16% on H; and the lowest mode of the waves that double the cell, at N, is 55 cm⁻¹, moving the atoms mostly across the wavevector, with 50% of its kinetic energy on N, 31% on Li (14% on Li2) and 12% on H. A mode can be low because its atoms are heavy, so these shares needn't show which atom is held most loosely.", "At 600 K its phonons are strongly damped. Heat then also shifts their frequencies, which is left out, and can change the value by a third or more. The widths and the four-phonon share may be too high, and the conductivity too low, since the crystal has stiff bonds, with phonons up to 3493 cm⁻¹, and where such bonds swing, as in a molecular ion, this method can overstate four-phonon scattering. Hydrogen's zero-point motion is large, and its effect on the force constants is left out. In our test, r²SCAN gave LiH 1.5 times its measured conductivity, and NaH 3 times a pressed pellet's.", "A separate calculation of its harmonic spectrum, by frozen waves, found no imaginary mode at its own wavevectors.", "The remaining notes are on the crystal's structure and ground state.", "Its volume ends 6% smaller than in the measured structure from which it began, which is beyond the usual error."]}, "run_times": {"this_property": ["Drawing of randomly displaced supercells: 6 s on 4 vCPUs (AMD EPYC).", "r²SCAN single point, 28 runs: from 9 s (360 atoms, 1 k-point) to 28 s (360 atoms, 4 k-points) on 16 vCPUs (AMD EPYC), summing to 7.1 min.", "r²SCAN DFPT permittivity and Born charges with their ground state (72 atoms, 3×3×3 k-mesh, further k-points of its own for the field's response): 27 s on 16 vCPUs (AMD EPYC).", "phono3py and FourPhonon, phonon Boltzmann transport with three-phonon scattering and randomly sampled four-phonon processes, after a fit of force constants to given forces (72 atoms, 125 three-phonon q-points): 8.9 min on 32 vCPUs (AMD EPYC).", "Together these used 6.8 vCPU-hours."]}}